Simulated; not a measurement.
{"step": "Rh(cod)(Cp)* → Rh(cyclo[CH2CH2CHCHCH2CHCHCH])(Cp)* + H*", "covered_by": "NH*, 14 in the cell, or 7.9 a nm²", "abbreviations": {"cod": "1,5-cyclooctadiene, C8H12", "Cp": "cyclopentadienyl, C5H5"}, "face": "Rh(211)", "about": "Part of a network of reactions for the thermal atomic layer deposition of Rh on itself. The slab was cut from the crystal at rev-vdW-DF2's lattice (a = 3.811 Å), and is 8.4 Å thick, with its lowest 50% of atoms held. It has (111) terraces three atoms wide, between (100) steps. In rev-vdW-DF2's tests of this slab with Cl, CO and an adatom, a finer k-mesh than the energies' moved an energy of adsorption by up to 0.02 eV (1.3%), a wider cell (where the site was the same) by 0.006 eV (0.4%), and more held layers by 0.03 eV (1.7%), where the percentages are of those energies' mean size. The clean slab has no moment in rev-vdW-DF2, but r²SCAN+rVV10 has a magnetic state that is 2 meV an atom lower, which isn't used.", "method": "Plane-wave PAW DFT in our DFT code. rev-vdW-DF2 made the structures and vibrations, from starts that learned potentials proposed, and r²SCAN+rVV10, optB88-vdW and RPBE are single points on those structures. optB88-vdW is close kin to rev-vdW-DF2, so their agreement shows little. RPBE has no dispersion, so it binds large fragments too weakly, to the slab and to each other. A star marks what is adsorbed. Energies are electronic, with no zero-point energy unless they say so. PET-MAD ran with D3 dispersion. The slab is Rh120, with its lowest 60 atoms held, in a cell of 1.78 nm² by 30 Å, with a dipole correction. Its k-mesh is 2×2 shifted for structures and 2×2 shifted for energies, which are extrapolated from a Gaussian smearing of 0.2 eV. Each energy had a search for lower electronic states. rev-vdW-DF2's also tested for a magnet, and the other methods have spin only where it found one. In a bond or a structure the slab's atoms are marked (s) and the layer's (l), and z is from the slab's highest atom under the layer alone. Atoms count as bonded within 1.22 times the sum of their covalent radii plus 0.1 Å, and hollows of different stacking aren't told apart. Wavenumbers are with the slab held still, so by the reduced mass the stretch of a bond to one of its atoms is too low, by up to about half where that atom is much the lighter. The layer is held still too, so the stretch of a heavy atom's bond to one of its light atoms can be several times too low. The layer's copies are spectators, and whatever the equation names is added to them. Every structure has that same count, which stay whole on the slab but are arranged anew, and its energy is taken against the layer alone, as its own search arranged it, which needn't be the lowest way. What is added can squeeze the spectators into the rest of a small cell, which can cost more than on a wide face at this coverage. Only a metal atom that is added, bare or in a complex, may bond to spectators, and not if one of its ligands is their like. Any other bond to one counts as another species, and so as another step. Whether such a layer would form, or last at a process's temperature, isn't tested here. Each reactant and product is at its lowest found, in a cell of its own with the whole layer. But Rh(cod)(Cp)* was sought by landing the free molecule, so a lower form may lie behind a barrier. A path may pass through such a form, and the values still count from the given one.", "the_layer_alone_in_rev-vdW-DF2": {"copies_by_their_bonds": {"N to 3 Rh": 10, "N to 4 Rh": 4}}, "search": "The learned potential PET-MAD began 18 scans and 40 guesses with the bonds half made, tried tops in 112 further arrangements of the spectators, and refined the lowest. DFT tried 3 of its lowest paths, and a lower one may exist. Moves between sites, of the spectators too, are taken to be faster than the step.", "known_errors": ["Against 15 barriers of small molecules on Ru, Rh, Ir and NiAl, derived from measurements (three are those of functionals that match molecular beams, one of them RPBE), the mean absolute error was 0.41 eV (46% of the mean size) in rev-vdW-DF2, 0.50 (55%) in r²SCAN+rVV10, 0.35 (39%) in optB88-vdW and 0.16 (18%) in RPBE. On average rev-vdW-DF2 put the 7 from the gas 0.56 eV (77%) too low, the 5 splittings on the surface 0.29 eV (31%) too low and the 3 recombinations 0.28 eV (22%) too high. In rev-vdW-DF2, 29 differences between them of over 0.2 eV (0.87 on average) were 58% off, and 86% had the right sign. So rev-vdW-DF2 missed our pass mark (0.2 eV and 25%, with differences under 50% off and 85% right in sign). RPBE met it. Trends between faces are barely tested. No measured case had a halogen, a precursor or a large ligand, or was on Mo or a silicide.", "In all 26 whole reactions that were checked against tabulated enthalpies (of metal halides, carbonyls and RuO₄), all four methods put the way from the gaseous precursor to the film too far uphill, by a mean 1.6 to 1.9 eV a molecule (47% to 57% of the mean size). Their spread doesn't show this error, and how it's shared among the steps is unknown.", "That check is of clean faces. Among spectators only two values were checked, water's binding among O on Ru and CO's barrier to burning among O on Rh (with 0.44 of a layer, against the measured 0.5), and the mean absolute error was 0.18 eV (20% of the mean size) in rev-vdW-DF2, 0.33 (37%) in r²SCAN+rVV10, 0.18 (21%) in optB88-vdW and 0.27 (30%) in RPBE. These are too few for a pass.", "A lower arrangement may exist. A fragment that is no step's reactant has seldom had such a start.", "Of 161 random states and tops on covered faces, a search twice as long from another seed found one lower by over 0.1 eV for 29 (18%), by 1.12 eV at most, and only a higher one for 25. It found one for 1 of the 2 that had none.", "In 14 random cases with no spin in the narrower cells, VASP's r²SCAN+rVV10 gave the saddles' heights over their two ends within 0.008 eV of this program's on average (1.0% of their mean size), and 0.04 eV at worst."], "outcome": "The top is a saddle that was converged on DFT's forces, with a negative curvature along its mode. DFT relaxations from its two sides gave the structures before and after it. Those could stop at 0.05 eV/Å, so either may be a shelf and no true minimum.", "top_above_the_reactants_eV": {"covered": {"rev-vdW-DF2": 1.24, "r²SCAN+rVV10": 1.19, "optB88-vdW": 1.32, "RPBE": 1.59, "range": "0.40 eV, 30% of their mean size (0.13 eV without RPBE)"}, "clean": {"rev-vdW-DF2": 0.43, "r²SCAN+rVV10": 0.44, "optB88-vdW": 0.51, "RPBE": 0.53}}, "top_above_the_free_molecule_eV": {"covered": {"rev-vdW-DF2": 0.23, "r²SCAN+rVV10": -0.09, "optB88-vdW": 0.08, "RPBE": 2.08, "range": "2.17 eV, 350% of their mean size (0.32 eV without RPBE)", "signs": "differ"}, "clean": {"rev-vdW-DF2": -2.74, "r²SCAN+rVV10": -3.32, "optB88-vdW": -2.55, "RPBE": 0.71}}, "rise_of_the_top_from_the_clean_face_eV": {"rev-vdW-DF2": 2.96, "r²SCAN+rVV10": 3.23, "optB88-vdW": 2.63, "RPBE": 1.37, "range": "1.86 eV, 73% of their mean size (0.60 eV without RPBE)", "signs": "agree"}, "rates": {"about": "By transition-state theory, at kT/h over the highest in free energy of the top and the two sides, with no tunnelling, diffusion or count of equivalent paths. Where two fragments meet, a constant is per site, and is to be multiplied by both coverages. The adsorbate's atoms vibrate harmonically on a rigid slab, with imaginary modes and those under 50 cm⁻¹ raised to that, which understates the entropy of what is loosely bound. They leave out the layer's own vibrations and the entropy of its arrangements. The products apart have no energy here, so no rise to them is counted.", "°C": [200, 300, 400], "forward": {"rev-vdW-DF2_zero_point_change_to_the_top_eV": -0.14, "rev-vdW-DF2_prefactor_over_the_top_at_300_°C_per_s": "2.8e+12", "log10_rate_constant_per_s": {"rev-vdW-DF2": [0.7, 2.8, 4.3], "r²SCAN+rVV10": [1.2, 3.2, 4.6], "optB88-vdW": [-0.1, 2.1, 3.7], "RPBE": [-3.0, -0.2, 1.7], "range": [4.2, 3.4, 2.9], "range_without_RPBE": [1.3, 1.1, 0.9]}}, "from_the_gas": {"about": "Of an ideal gas that is trapped at every collision, and then either leaves or takes this step, on 15 sites a nm². It assumes a free way to where the path begins, which may be a ready hole in the layer, so the real chance may be orders of magnitude lower.", "collisions_per_site_and_s_at_10_Pa": [4900.0, 4400.0, 4100.0], "log10_chance_per_collision_if_the_way_in_is_free": {"rev-vdW-DF2": [-7.1, -6.7, -6.4], "r²SCAN+rVV10": [-3.8, -4.0, -4.0], "optB88-vdW": [-5.5, -5.4, -5.3], "RPBE": [-26.9, -23.0, -20.3], "range": [23.1, 19.0, 16.3], "range_without_RPBE": [3.3, 2.7, 2.4]}}}, "in_rev-vdW-DF2": {"apart": {"Rh(cod)(Cp)*": "no bond to the slab"}, "along_the_path": {"before": {"eV_against_the_top_on_the_structures_mesh": -1.19, "parting_C9–H10_Å": 1.11, "bonded": "no bond to the slab"}, "top": {"eV_against_the_top_on_the_structures_mesh": 0.0, "parting_C9–H10_Å": 1.64, "bonded": "C to 1 Rh; H to 1 Rh"}, "after": {"eV_against_the_top_on_the_structures_mesh": -0.54, "parting_C9–H10_Å": 2.93, "bonded": "C to 1 Rh; H to 2 Rh"}}, "at_the_top": {"bonds_to_the_slab_Å": {"C9–Rh(s)": [2.3], "H10–Rh(s)": [1.59]}, "own_bonds_Å": {"Rh1–C2": 2.11, "Rh1–C4": 2.15, "C2–C4": 1.43, "C4–C6": 1.53, "C6–C9": 1.54, "Rh1–C12": 2.13, "C9–C12": 1.48, "Rh1–C14": 2.13, "C12–C14": 1.43, "C14–C16": 1.52, "C2–C19": 1.52, "C16–C19": 1.54, "Rh1–C22": 2.32, "Rh1–C24": 2.31, "C22–C24": 1.42, "Rh1–C26": 2.26, "C24–C26": 1.44, "Rh1–C28": 2.26, "C26–C28": 1.42, "Rh1–C30": 2.22, "C22–C30": 1.44, "C28–C30": 1.44}, "bader_charge_e": -0.06, "bader_charges_e": {"Rh1": 0.47, "C2": -0.07, "C4": -0.1, "C6": 0.06, "C9": -0.08, "C12": -0.1, "C14": -0.09, "C16": 0.05, "C19": 0.06, "C22": -0.1, "C24": -0.12, "C26": -0.1, "C28": -0.09, "C30": -0.11}, "work_function_eV": {"the_layer_alone": 3.48, "with_it": 3.32}, "wavenumbers_cm-1": "788i 34 35 47 48 75 81 116 130 157 196 244 262 298 310 327 338 349 386 416 486 493 567 579 581 601 678 693 709 765 774 799 805 809 818 819 831 859 865 874 880 903 907 944 956 974 979 998 1011 1014 1036 1039 1067 1096 1101 1134 1156 1192 1202 1223 1240 1256 1281 1311 1320 1329 1336 1341 1351 1391 1412 1416 1428 1430 1434 1463 1964 2887 2889 2935 2939 2941 2955 2972 2981 2997 3010 3017 3084 3095 3124 3130 3153", "to_the_nearest_spectators_Å": ["H7–H(l) 1.93", "H7–H(l) 2.09", "H23–H(l) 2.28"], "structure_Å": "Rh1 0.00 0.00 3.90; C2 -0.24 1.68 5.15; H3 0.57 1.70 5.89; C4 0.08 2.15 3.85; H5 1.11 2.47 3.67; C6 -0.97 2.78 2.93; H7 -0.51 3.61 2.36; H8 -1.77 3.24 3.52; C9 -1.48 1.71 1.96; H10 -2.95 2.43 1.79; H11 -0.76 1.63 1.13; C12 -1.64 0.38 2.59; H13 -1.70 -0.45 1.87; C14 -2.13 0.10 3.90; H15 -2.52 -0.91 4.06; C16 -2.71 1.17 4.83; H17 -3.18 1.96 4.23; H18 -3.51 0.72 5.43; C19 -1.63 1.75 5.76; H20 -1.87 2.78 6.06; H21 -1.61 1.16 6.69; C22 1.96 -0.98 3.12; H23 2.63 -0.57 2.37; C24 0.88 -1.87 2.87; H25 0.56 -2.22 1.89; C26 0.29 -2.23 4.13; H27 -0.55 -2.91 4.26; C28 1.00 -1.57 5.17; H29 0.82 -1.66 6.24; C30 1.99 -0.74 4.54; H31 2.72 -0.12 5.06; Rh(s) -2.99 2.01 0.25; H(l) -1.24 3.98 0.61; H(l) 1.36 4.30 1.73; H(l) 2.04 1.52 1.68"}}, "notes": ["Rh(cod)(Cp)* is bound differently on the clean face (Rh to 5 Rh; C to 1 Rh (×5)), so the two faces' values are of unlike states.", "The two faces' tops are bound in unlike ways, so their difference includes a change of path.", "In RPBE the reactant lies above the free molecule at this structure, so barriers and rates from that state mean little there."], "doubts": ["The barrier to getting through the layer from the gas has no estimate here, and may be what limits this step.", "Some of these results are doubtful; see the notes after them."], "notes_on_the_results": {"doubts": ["Rh(cod)(Cp)* on the clean face has a ring that lies on the slab, and holds its Rh by only one carbon, so it's well on the way to splitting."]}, "run_times": ["a search for a fragment's layers with the learned potential PET-MAD (200 atoms): 6,459 s on 16 vCPUs (Intel Xeon).", "anneals by molecular dynamics, and relaxations with a learned potential, and not DFT (148 atoms): 104 s on one shared H100.", "relaxations with a learned potential, and not DFT (148 atoms): 1 s on one shared H100.", "rev-vdW-DF2 relaxation of a slab in our DFT code, 4 runs (148 atoms): 178 to 219 s each on 16 vCPUs (AMD EPYC).", "rev-vdW-DF2 single point on a slab in our DFT code, with a search for lower electronic states, 4 runs (148 to 179 atoms): 140 to 2,606 s each on 16 vCPUs (AMD EPYC, Intel Xeon).", "a search for a fragment's poses with the learned potential PET-MAD (151 atoms): 1,930 s on 16 vCPUs (Intel Xeon).", "a search for a step's saddles with the learned potential PET-MAD, 2 runs (151 to 179 atoms): 2,792 to 5,641 s each on 16 vCPUs (Intel Xeon).", "a search for a fragment's poses among spectators with the learned potential PET-MAD (179 atoms): 2,354 s on 16 vCPUs (Intel Xeon).", "rev-vdW-DF2 search for a saddle and its ends in our DFT code, with the learned potential PET-MAD choosing the steps (179 atoms): 8,113 s on 16 vCPUs (Intel Xeon).", "r²SCAN+rVV10 single point on a slab in our DFT code, with a search for lower electronic states, 2 runs (148 to 179 atoms): 512 to 606 s each on 16 vCPUs (Intel Xeon).", "optB88-vdW single point on a slab in our DFT code, with a search for lower electronic states, 2 runs (148 to 179 atoms): 207 to 209 s each on 16 vCPUs (Intel Xeon).", "RPBE single point on a slab in our DFT code, with a search for lower electronic states, 2 runs (148 to 179 atoms): 162 to 284 s each on 16 vCPUs (Intel Xeon).", "rev-vdW-DF2 force constants of an adsorbate by finite differences in our DFT code, 6 runs (179 atoms): 2,350 to 5,285 s each on 16 vCPUs (AMD EPYC, Intel Xeon)."]}